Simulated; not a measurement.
{"formula": "SrSnO3", "space_group": "R-3c", "property": "orbital make-up of the electronic states", "method": {"name": "r²SCAN, with Löwdin's projections of the states", "program": "our DFT code", "known_error": "In our tests on 61 crystals, our DFT code and VASP agreed within 0.05 eV on a centre and 1 point on a share nine times in ten, but another choice of orbitals often changes a share by 10 to 60% of itself, and typically moves a centre by 0.1 eV, or by 0.3 for an early metal's d and 0.7 for a metal's p."}, "notes": ["Our DFT code projects the states on free atoms' orbitals, made orthogonal by Löwdin's method, and our own script averages over energy, so counts and shares are approximate.", "A shell's centre is the mean energy of the middle 80% of its filled states, over all its element's atoms, and its marks are the means around their 10% and 90% points. Its count includes its share of the bonds, so a formally empty shell has one too.", "What a shell has below the lowest energy that is counted, as in the 2s bands of N, O and F, is left out, so its count can be short.", "Energies are from the valence-band top, and states are counted down to −12 eV, or −17 for Sn 5s. A shell may have gaps between its marks, so its centre is a mean and needn't be a level. Weight in a distant band can pull a mark far out, and the centre too.", "The shares of the highest filled and the lowest empty state are means over any states that are degenerate with them. Those within 0.3 eV can differ, since a flatter band nearby can outweigh that state.", "The rest of the states lies in shells that aren't named, such as most elements' outer s, or in no orbital, as between the atoms. Most metals' empty p shells aren't projected on, so their neighbours' counts and shares take in part of that weight.", "The empty d shell of Sr is projected on for the shares, and not for the counts.", "The d shell of Sr is wide enough to take in part of the neighbours' states, so its weight in the filled states can be too high.", "These states are calculated without spin–orbit coupling, which would split Sn 5p.", "The remaining notes are on the crystal's structure and ground state.", "The gap in r²SCAN is typically 20 to 30% too narrow, by our tests."], "values": {"filled_shells": {"Sn 5s": {"electrons_per_atom": 0.6, "centre_eV": -6.56, "lower_mark_eV": -9.5, "upper_mark_eV": -4.1}, "Sn 5p": {"electrons_per_atom": 0.9, "centre_eV": -3.68, "lower_mark_eV": -5.6, "upper_mark_eV": -1.9}, "O 2p": {"electrons_per_atom": 5.2, "centre_eV": -1.71, "lower_mark_eV": -4.7, "upper_mark_eV": -0.5}}, "shares_within_0.3_eV_of_the_valence_band_top_percent": {"O 2p": 96, "Sr 4d": 2, "the rest": 2}, "shares_within_0.3_eV_of_the_conduction_band_bottom_percent": {"Sn 5s": 47, "O 2p": 19, "Sn 5p": 1, "Sr 4d": 1, "the rest": 33}, "shares_of_the_highest_filled_state_percent": {"O 2p": 97, "Sr 4d": 2, "the rest": 1}, "shares_of_the_lowest_empty_state_percent": {"Sn 5s": 47, "O 2p": 17, "the rest": 35}}, "structure": {"cell": {"a": 5.75, "c": 13.9}, "sites": [["Sr", "6a", 0, 0, 0.25], ["Sn", "6b", 0, 0, 0], ["O", "18e", 0.4389, 0, 0.25]], "relaxed_in": "r²SCAN", "starting_structure": "a calculated one from the Open Quantum Materials Database"}, "ground_state": {"method": "r²SCAN", "program": "our DFT code", "energy_above_hull_meV_per_atom": 0, "magnetic_order": "none"}, "run_times": {"this_property": ["Our DFT code, r²SCAN single point with density of states, 2 runs (10 atoms, 6×6×6 k-mesh, 12×12×12 k-mesh for the density of states): 10 to 11 s each on 16 vCPUs (AMD EPYC).", "Of these, the runs added for the analysis of the shells (methods run: r²SCAN) used 2.9 vCPU-minutes.", "Of these, the runs added for the analysis of the band edges (methods run: r²SCAN) used 2.7 vCPU-minutes.", "A calculation may also rest on runs that weren't added for it."]}}